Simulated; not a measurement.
{"formula": "MnTiO3", "space_group": "R-3c", "property": "relaxed structure and formation energy", "method": {"name": "r²SCAN+U (U = 1.7 eV on Mn and 1.4 eV on Ti)", "program": "dft", "known_error": "On oxides and halides with a U in our tests, it missed measured formation enthalpies by 0.03 eV per atom and volumes by 1% on average. Its competing phases and elements may have used any of our builds. Put on one zero, their energies agreed within 0.13 meV per atom in nine of ten, but about one magnetic run in fifty ended in another state."}, "notes": ["A learned potential took the relaxation's first steps, and DFT finished it. No distortion of lower symmetry was looked for, except any that an order of spins or orbitals brings, so the crystal may be unstable against one.", "The hull is built from a list of measured and predicted phases of these elements, in the same method. Most of those were relaxed by a learned potential and then loosely by DFT, which in a few left the potential's cell as it was.", "The energies of the metals with a U, and of O₂, F₂ and Cl₂, each have a shift that is fitted to measured formation enthalpies.", "The formation energy is relative to Mn's fitted energy, Ti's fitted energy and O₂'s fitted energy.", "Its gap is called direct or indirect in the zone of the magnetic cell, which is twice as large as the crystal's primitive cell and folds its bands.", "In our tests on oxides of divalent Mn or Ni, the gap in r²SCAN with a U was mostly too narrow, by up to 1.8 eV.", "r²SCAN+U can choose the wrong magnetic order, or give one to a crystal that really has none."], "caution": "Some of these results are doubtful; see the notes after them.", "structure": {"cell": {"a": 5.254, "c": 13.3}, "sites": [["Mn", "6a", 0, 0, 0.25], ["Ti", "6b", 0, 0, 0], ["O", "18e", 0.3916, 0, 0.25]], "relaxed_in": "r²SCAN+U (U = 1.7 eV on Mn and 1.4 eV on Ti)", "before_relaxation": {"source": "a calculated one from the Open Quantum Materials Database", "space_group": "R-3c", "cell": {"a": 5.269, "c": 13.175}, "sites": [["Mn", "6a", 0, 0, 0.25], ["Ti", "6b", 0, 0, 0], ["O", "18e", 0.3907, 0, 0.25]]}}, "values": {"formation_energy_eV_per_atom": -2.764, "energy_above_hull_meV_per_atom": 75, "band_gap_eV": 2.32, "gap_is_direct": true, "least_direct_gap_eV": 2.32, "density_g_per_cm3": 4.73, "volume_Å3_per_atom": 10.6, "magnetic_order": "antiferromagnetic", "kind_of_order_is_decided_in_this_method": true, "net_moment_μB_per_formula_unit": 0.0, "dimensions_of_bonding": 3, "is_polar": false, "nearest_neighbours_Å": {"Ti–O": 1.96, "Mn–O": 2.06}, "neighbours": {"Mn": "9 O (3 at 2.06 and 6 at 2.75 Å) [MnO₃ trigonal plane; 3 more O at 3.20 Å]", "Ti": "6 O at 1.96 Å [TiO₆ octahedron]", "O": "2 Ti at 1.96 Å and 3 Mn (1 at 2.06 and 2 at 2.75 Å)"}, "shortest_distances_of_other_pairs_Å": {"Mn–Ti": 3.23, "Mn–Mn": 3.76, "Ti–Ti": 3.76}, "lowest_mixture_of_other_formulas": [{"formula": "MnTi2O5", "space_group": "Cmcm", "share_of_atoms": 0.533, "formation_energy_eV_per_atom": -2.997, "structure_is_by_analogy": true}, {"formula": "Mn2TiO4", "space_group": "P4_322", "share_of_atoms": 0.467, "formation_energy_eV_per_atom": -2.591, "structure_is_from": "the Materials Project"}], "energy_above_that_mixture_meV_per_atom": 43}, "measured": ["Measured on MnTiO3 (R-3): density 4.55 g/cm³.", "Measured on MnTiO3 (pyrophanite, R-3): density 4.54 g/cm³ (specific gravity of mineral).", "Measured on MnTiO3 (pyrophanite, R-3): formation enthalpy -1358.6 kJ/mol (298.15 K).", "Measured on MnTiO3 (pyrophanite, R-3): formation enthalpy -1360.1 kJ/mol, or -2.8193 eV/atom (298.15 K).", "Measured on MnTiO3 (R-3): formation enthalpy -1355.6 kJ/mol (298 K).", "Measured on TiMnO3 (R-3): volume 10.89 Å³/atom (diffraction)."], "notes_on_the_results": {"notes": ["Through its 9 O, Mn shares faces with 2 Ti, edges with 6 Mn and 6 Ti, and corners with 6 Mn. Through its 6 O, Ti shares faces with 2 Mn, edges with 6 Mn, and corners with 6 Ti (Ti–O–Ti 146°).", "The crystal lies 75 meV per atom above another structure of this formula, a measured one (COD 9007384) in space group R-3. That structure has a formation energy of −2.840 eV per atom and 10.9 Å³ per atom, and is listed with 10 atoms in its primitive cell. On its own mesh of k-points, that structure's gap is 2.7 eV in r²SCAN+U (a full calculation may find another magnetic order, and a gap that differs by about 1 eV).", "In its magnetic order, a distortion strains the crystal by up to 0.2% and shifts atoms by up to 0.02 Å, which is averaged out in the structure that is given. Before that averaging, Mn has 9 O (3 at 2.05 to 2.06 and 6 at 2.71 to 2.77 Å).", "Occupations of the d shells' natural orbitals, out of 1 for each spin, with U = 1.7 eV on Mn and 1.4 eV on Ti: Mn, majority 1.00 × 2, 0.99, 0.98 × 2 and minority 0.07 × 2, 0.06, 0.03 × 2; Ti, 0.30, 0.29, 0.18, 0.17, 0.16 in both spins."]}, "run_times": {"relaxation_and_ground_state": ["The learned potential PET-OMat, first guess at the structure, which DFT may not use (10 atoms): 6 s on 4 vCPUs (AMD EPYC).", "r²SCAN+U single point, 9 runs (spin-polarised): from 8 s (10 atoms, 4×4×4 k-mesh, light settings) to 30 s (20 atoms, 32 k-points, light settings) on 4 vCPUs (Intel Xeon), summing to 2.4 min.", "r²SCAN+U single point (20 atoms, 216 k-points, spin-polarised): 19 s on 16 vCPUs (Intel Xeon).", "r²SCAN+U relaxation (10 atoms, 108 k-points, spin-polarised, 5 steps): 18 s on 4 vCPUs (Intel Xeon).", "r²SCAN+U relaxation (20 atoms, 216 k-points, spin-polarised, 6 steps): 31 s on 16 vCPUs (Intel Xeon).", "r²SCAN+U single point with band energies, 2 runs (20 atoms, 216 k-points, spin-polarised): 27 s (bands at 31 k-points) and 47 s (bands at 102 k-points) on 16 vCPUs (Intel Xeon).", "Together these used 44 vCPU-minutes."]}}